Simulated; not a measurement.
{"formula": "FeCoIrZn", "space_group": "F-43m", "property": "magnetocrystalline anisotropy and orbital moments", "method": {"name": "r²SCAN with spin–orbit coupling, by second variation with a local stand-in for r²SCAN's exchange–correlation kernel in the spins' response", "program": "dft", "known_error": "We haven't tested its orbital moments against measurements."}, "notes": ["Orbital moments are means over a site's atoms, within atomic spheres, in second variation, and positive where parallel to the atom's spin.", "The finest k-mesh has 729 points, with 41 empty bands and a smearing of 0.1 eV.", "The remaining notes are on the crystal's structure and ground state.", "r²SCAN puts the magnetic metals Cr, Fe and Co too low in energy beside many of their compounds, so one that has been made can seem unstable, most of all where that element is among its competing phases.", "r²SCAN can give a metal moments that are too large, or that the real one lacks, and can choose the wrong order."], "values": {"anisotropy_constant_MJ_per_m3": null, "spin_magnetisation_T": 1.13, "orbital_moments_μB": {"spins along a": {"Fe": 0.071, "Co": 0.037, "Ir": 0.021, "Zn": 0.004}}}, "structure": {"cell": {"a": 5.865}, "sites": [["Fe", "4a", 0, 0, 0], ["Co", "4c", 0.25, 0.25, 0.25], ["Ir", "4d", 0.75, 0.75, 0.75], ["Zn", "4b", 0.5, 0.5, 0.5]], "relaxed_in": "r²SCAN", "starting_structure": "a calculated one from the Open Quantum Materials Database"}, "ground_state": {"method": "r²SCAN", "program": "dft", "energy_above_hull_meV_per_atom": 54, "magnetic_order": "ferromagnetic"}, "notes_on_the_results": {"notes": ["Spin–orbit coupling is added to the collinear state by second variation. In r²SCAN the spin moments within atomic spheres are Fe 3.10, Co 1.74, Ir 0.42, Zn −0.04 μB.", "The crystal and its order are cubic, so to second order in the coupling no direction is favoured. The fourth-order constant that is left isn't calculated. In a metal it is usually some hundredths of a MJ/m³, but can be much more where an atom has a large orbital moment."]}, "run_times": {"this_property": ["r²SCAN single point with force-theorem magnetic anisotropy (4 atoms, 9×9×9 k-mesh, spin-polarised): 25 s on 4 vCPUs (Intel Xeon)."]}}